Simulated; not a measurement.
{"formula": "CaY2Au4Zn", "space_group": "R-3m", "property": "Bader charges", "method": {"name": "r²SCAN, with Bader's analysis of the density", "program": "our DFT code", "known_error": "In our tests on over 100 crystals, our DFT code's and VASP's mean charges of an element differed by 0.01 e in the median, and by about 0.3 e at most, in perchlorates, where our DFT code's match a calculation with all the electrons."}, "notes": ["Sites are numbered by element in the order of the structure's list, and are given only where an element's atoms differ by 0.05 e or more.", "A Bader charge is not an oxidation state: in a salt it's usually smaller, and in an alloy it also counts how the atoms share the space.", "Our own script averages the atoms' charges, and gives any maximum of the density on a bond between two like atoms of a non-metal or metalloid to those atoms.", "Electrons between the atoms, as in an electride, count as an atom's unless the density has a maximum there.", "The values leave out spin–orbit coupling."], "values": {"mean_charges_e": {"Ca": 1.38, "Y": 1.78, "Au": -1.29, "Zn": 0.22}, "charges_of_unlike_sites_e": {"Au1": -1.25, "Au2": -1.33}, "mean_basin_volumes_Å3": {"Ca": 12.8, "Y": 14.9, "Au": 27.9, "Zn": 16.0}}, "structure": {"cell": {"a": 4.946, "c": 24.123}, "sites": [["Ca", "3a", 0, 0, 0], ["Y", "6c", 0, 0, 0.2431], ["Au", "6c", 0, 0, 0.1226], ["Au", "6c", 0, 0, 0.3814], ["Zn", "3b", 0, 0, 0.5]], "relaxed_in": "r²SCAN", "starting_structure": "a calculated one from the Alexandria database"}, "ground_state": {"method": "r²SCAN", "program": "our DFT code", "energy_above_hull_meV_per_atom": 88, "magnetic_order": "none"}, "run_times": {"this_property": ["Our DFT code, r²SCAN single point with Bader charges (8 atoms, 500 k-points): 22 s on 4 vCPUs (AMD EPYC)."]}}